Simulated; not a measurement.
{"series": "Wet etching by HF, with 3 further water molecules: Ge–H, with H or GeH₃ on the centre", "what_changes": "the number of GeH₃ groups on the centre", "about": "These values are gathered from the members' own records, and the series may have further members that aren't given here. A pair of members is compared in the methods that have both. The methods disagree on it if two put it in opposite orders, each by more than any stated margin, and it's otherwise too close to tell if one is within that margin. Signs are counted likewise. A percentage is null where the mean size is within the margin. Agreement between methods doesn't show that they're right.", "quantities": [{"quantity": "the free-energy barrier at 25 °C, in kJ/mol, as the largest rise from the separate reactants, their complex or an intermediate", "methods_and_checks": ["Each cluster is a free molecule, whose name gives the bond that breaks after a dash, or as atoms 1 and 2 of its SMILES, and one step's rate isn't a film's etch rate. The functionals' values are def2-TZVPD single points by PySCF 2.15.1, in SMD water unless another continuum is named, on B3LYP-D4's structures, which a learned potential proposed, and with B3LYP-D4's vibrations. Any CCSD(T) is Psi4 1.11's DLPNO, with MP2's correction to the basis limit and ωB97M-V's solvation. The separate reactants are the cluster alone, and the etchant with its waters, each at 1 mol/L but for water, which is pure. Every method's barrier is along the path whose top is the lowest found by ωB97M-V, though it may start from a minimum beside that path, and every method's highest free energy is on that same path, which needn't be the lowest by the other methods. These calculations missed their check against measurements. ωB97M-V's barriers are 13 kJ/mol (17%) off on average for molecules in water, and order 49 of 53 clearly different pairs rightly, but its differences are about as far off as the measured ones are large. Against films' etch rates it's 27 kJ/mol (30%) off for Si, Ge and their compounds, and 44 (54%) too low for metals' oxides. It orders only 24 of 35 clear pairs of films rightly, and wrongly makes nitride faster than silica in dilute HF, and Ge slower than Si in H₂O₂."], "members": [{"member": "GeH₃–H", "note": "Direct.", "ωB97M-V": 142.5, "PBE0-D3(BJ)": 136.0, "r²SCAN-D4": 125.4, "LC-ωPBE-D3(BJ)": 144.8, "CCSD(T)": 161.9, "ωB97M-V in C-PCM": 149.4}, {"member": "GeH₂(GeH₃)–H", "note": "Direct.", "ωB97M-V": 145.2, "PBE0-D3(BJ)": 140.4, "r²SCAN-D4": 128.8, "LC-ωPBE-D3(BJ)": 147.2, "CCSD(T)": 167.3, "ωB97M-V in C-PCM": 154.5}, {"member": "GeH(GeH₃)₂–H", "note": "Direct.", "ωB97M-V": 145.4, "PBE0-D3(BJ)": 141.1, "r²SCAN-D4": 128.6, "LC-ωPBE-D3(BJ)": 147.9, "CCSD(T)": 168.3, "ωB97M-V in C-PCM": 154.7}, {"member": "Ge(GeH₃)₃–H", "note": "Direct.", "ωB97M-V": 148.5, "PBE0-D3(BJ)": 144.3, "r²SCAN-D4": 134.0, "LC-ωPBE-D3(BJ)": 150.2, "ωB97M-V in C-PCM": 172.9}], "agreement": {"margin": 4.0, "all methods": {"on_each_member's_sign": {"agree": 4, "disagree": 0}, "on_each_pair's_order": {"agree": 1, "disagree": 0, "too_close_to_tell": 5}}, "PBE0-D3(BJ) against ωB97M-V": {"on_each_member's_sign": {"agree": 4, "disagree": 0}, "on_each_pair's_order": {"agree": 1, "disagree": 0, "too_close_to_tell": 5}, "mean_difference": -4.95, "mean_absolute_difference_as_percent_of_the_mean_size": 3.4, "mean_absolute_difference_in_changes_between_members_as_percent_of_their_mean_size": null}, "r²SCAN-D4 against ωB97M-V": {"on_each_member's_sign": {"agree": 4, "disagree": 0}, "on_each_pair's_order": {"agree": 1, "disagree": 0, "too_close_to_tell": 5}, "mean_difference": -16.2, "mean_absolute_difference_as_percent_of_the_mean_size": 11.1, "mean_absolute_difference_in_changes_between_members_as_percent_of_their_mean_size": null}, "LC-ωPBE-D3(BJ) against ωB97M-V": {"on_each_member's_sign": {"agree": 4, "disagree": 0}, "on_each_pair's_order": {"agree": 1, "disagree": 0, "too_close_to_tell": 5}, "mean_difference": 2.12, "mean_absolute_difference_as_percent_of_the_mean_size": 1.5, "mean_absolute_difference_in_changes_between_members_as_percent_of_their_mean_size": null}, "ωB97M-V in C-PCM against ωB97M-V": {"on_each_member's_sign": {"agree": 4, "disagree": 0}, "on_each_pair's_order": {"agree": 1, "disagree": 0, "too_close_to_tell": 5}, "mean_difference": 12.5, "mean_absolute_difference_as_percent_of_the_mean_size": 8.6, "mean_absolute_difference_in_changes_between_members_as_percent_of_their_mean_size": null}, "CCSD(T) against ωB97M-V": {"on_each_member's_sign": {"agree": 3, "disagree": 0}, "on_each_pair's_order": {"agree": 0, "disagree": 0, "too_close_to_tell": 3}, "mean_difference": 21.5, "mean_absolute_difference_as_percent_of_the_mean_size": 14.9, "mean_absolute_difference_in_changes_between_members_as_percent_of_their_mean_size": null}}}, {"quantity": "the path's highest free energy above the separate reactants at 25 °C, in kJ/mol", "methods_and_checks": ["Each cluster is a free molecule, whose name gives the bond that breaks after a dash, or as atoms 1 and 2 of its SMILES, and one step's rate isn't a film's etch rate. The functionals' values are def2-TZVPD single points by PySCF 2.15.1, in SMD water unless another continuum is named, on B3LYP-D4's structures, which a learned potential proposed, and with B3LYP-D4's vibrations. Any CCSD(T) is Psi4 1.11's DLPNO, with MP2's correction to the basis limit and ωB97M-V's solvation. The separate reactants are the cluster alone, and the etchant with its waters, each at 1 mol/L but for water, which is pure. Every method's barrier is along the path whose top is the lowest found by ωB97M-V, though it may start from a minimum beside that path, and every method's highest free energy is on that same path, which needn't be the lowest by the other methods. These calculations missed their check against measurements. ωB97M-V's barriers are 13 kJ/mol (17%) off on average for molecules in water, and order 49 of 53 clearly different pairs rightly, but its differences are about as far off as the measured ones are large. Against films' etch rates it's 27 kJ/mol (30%) off for Si, Ge and their compounds, and 44 (54%) too low for metals' oxides. It orders only 24 of 35 clear pairs of films rightly, and wrongly makes nitride faster than silica in dilute HF, and Ge slower than Si in H₂O₂."], "members": [{"member": "GeH₃–H", "ωB97M-V": 142.5, "PBE0-D3(BJ)": 136.0, "r²SCAN-D4": 125.4, "LC-ωPBE-D3(BJ)": 144.8, "CCSD(T)": 161.9, "ωB97M-V in C-PCM": 149.4}, {"member": "GeH₂(GeH₃)–H", "ωB97M-V": 145.2, "PBE0-D3(BJ)": 140.4, "r²SCAN-D4": 128.8, "LC-ωPBE-D3(BJ)": 147.2, "CCSD(T)": 167.3, "ωB97M-V in C-PCM": 154.5}, {"member": "GeH(GeH₃)₂–H", "ωB97M-V": 145.4, "PBE0-D3(BJ)": 141.1, "r²SCAN-D4": 128.6, "LC-ωPBE-D3(BJ)": 147.9, "CCSD(T)": 168.3, "ωB97M-V in C-PCM": 154.7}, {"member": "Ge(GeH₃)₃–H", "ωB97M-V": 148.5, "PBE0-D3(BJ)": 144.3, "r²SCAN-D4": 134.0, "LC-ωPBE-D3(BJ)": 150.2, "ωB97M-V in C-PCM": 172.9}], "agreement": {"margin": 4.0, "all methods": {"on_each_member's_sign": {"agree": 4, "disagree": 0}, "on_each_pair's_order": {"agree": 1, "disagree": 0, "too_close_to_tell": 5}}, "PBE0-D3(BJ) against ωB97M-V": {"on_each_member's_sign": {"agree": 4, "disagree": 0}, "on_each_pair's_order": {"agree": 1, "disagree": 0, "too_close_to_tell": 5}, "mean_difference": -4.95, "mean_absolute_difference_as_percent_of_the_mean_size": 3.4, "mean_absolute_difference_in_changes_between_members_as_percent_of_their_mean_size": null}, "r²SCAN-D4 against ωB97M-V": {"on_each_member's_sign": {"agree": 4, "disagree": 0}, "on_each_pair's_order": {"agree": 1, "disagree": 0, "too_close_to_tell": 5}, "mean_difference": -16.2, "mean_absolute_difference_as_percent_of_the_mean_size": 11.1, "mean_absolute_difference_in_changes_between_members_as_percent_of_their_mean_size": null}, "LC-ωPBE-D3(BJ) against ωB97M-V": {"on_each_member's_sign": {"agree": 4, "disagree": 0}, "on_each_pair's_order": {"agree": 1, "disagree": 0, "too_close_to_tell": 5}, "mean_difference": 2.12, "mean_absolute_difference_as_percent_of_the_mean_size": 1.5, "mean_absolute_difference_in_changes_between_members_as_percent_of_their_mean_size": null}, "ωB97M-V in C-PCM against ωB97M-V": {"on_each_member's_sign": {"agree": 4, "disagree": 0}, "on_each_pair's_order": {"agree": 1, "disagree": 0, "too_close_to_tell": 5}, "mean_difference": 12.5, "mean_absolute_difference_as_percent_of_the_mean_size": 8.6, "mean_absolute_difference_in_changes_between_members_as_percent_of_their_mean_size": null}, "CCSD(T) against ωB97M-V": {"on_each_member's_sign": {"agree": 3, "disagree": 0}, "on_each_pair's_order": {"agree": 0, "disagree": 0, "too_close_to_tell": 3}, "mean_difference": 21.5, "mean_absolute_difference_as_percent_of_the_mean_size": 14.9, "mean_absolute_difference_in_changes_between_members_as_percent_of_their_mean_size": null}}}, {"quantity": "the free energy of the whole reaction with the neutral reagent, between separate molecules with no explicit water at 25 °C, in kJ/mol", "methods_and_checks": ["Each cluster is a free molecule, whose name gives the bond that breaks after a dash, or as atoms 1 and 2 of its SMILES, and one step's rate isn't a film's etch rate. The functionals' values are def2-TZVPD single points by PySCF 2.15.1, in SMD water unless another continuum is named, on B3LYP-D4's structures, which a learned potential proposed, and with B3LYP-D4's vibrations. Any CCSD(T) is Psi4 1.11's DLPNO, with MP2's correction to the basis limit and ωB97M-V's solvation. The separate reactants are the cluster alone, and the etchant with its waters, each at 1 mol/L but for water, which is pure.", "Against eight measured equilibria, ωB97M-V's net reactions are 28 kJ/mol (109%) too favourable for the four in which HF replaces a borate's OH, and 6 (47%) off on average for the rest.", "Against the NBS tables (Wagman et al., J. Phys. Chem. Ref. Data 11, Suppl. 2, 1982), ωB97M-V in SMD hydrates a lone HF 14 kJ/mol (43%) too weakly, and a water 4 kJ/mol (16%) too strongly, which by itself makes the side with HF too high."], "members": [{"member": "GeH₃–H", "ωB97M-V": -30.3, "PBE0-D3(BJ)": -22.2, "r²SCAN-D4": -33.8, "LC-ωPBE-D3(BJ)": -26.1, "CCSD(T)": -23.2, "ωB97M-V in C-PCM": -28.6}, {"member": "GeH₂(GeH₃)–H", "ωB97M-V": -30.1, "PBE0-D3(BJ)": -21.7, "r²SCAN-D4": -34.0, "LC-ωPBE-D3(BJ)": -25.3, "CCSD(T)": -22.3, "ωB97M-V in C-PCM": -27.6}, {"member": "GeH(GeH₃)₂–H", "ωB97M-V": -27.2, "PBE0-D3(BJ)": -18.7, "r²SCAN-D4": -31.8, "LC-ωPBE-D3(BJ)": -21.8, "CCSD(T)": -19.0, "ωB97M-V in C-PCM": -24.4}, {"member": "Ge(GeH₃)₃–H", "ωB97M-V": -24.2, "PBE0-D3(BJ)": -15.7, "r²SCAN-D4": -29.7, "LC-ωPBE-D3(BJ)": -18.0, "CCSD(T)": -15.6, "ωB97M-V in C-PCM": -21.1}], "agreement": {"margin": 4.0, "all methods": {"on_each_member's_sign": {"agree": 4, "disagree": 0}, "on_each_pair's_order": {"agree": 2, "disagree": 0, "too_close_to_tell": 4}}, "PBE0-D3(BJ) against ωB97M-V": {"on_each_member's_sign": {"agree": 4, "disagree": 0}, "on_each_pair's_order": {"agree": 2, "disagree": 0, "too_close_to_tell": 4}, "mean_difference": 8.38, "mean_absolute_difference_as_percent_of_the_mean_size": 30.0, "mean_absolute_difference_in_changes_between_members_as_percent_of_their_mean_size": null}, "r²SCAN-D4 against ωB97M-V": {"on_each_member's_sign": {"agree": 4, "disagree": 0}, "on_each_pair's_order": {"agree": 2, "disagree": 0, "too_close_to_tell": 4}, "mean_difference": -4.37, "mean_absolute_difference_as_percent_of_the_mean_size": 15.7, "mean_absolute_difference_in_changes_between_members_as_percent_of_their_mean_size": null}, "LC-ωPBE-D3(BJ) against ωB97M-V": {"on_each_member's_sign": {"agree": 4, "disagree": 0}, "on_each_pair's_order": {"agree": 2, "disagree": 0, "too_close_to_tell": 4}, "mean_difference": 5.15, "mean_absolute_difference_as_percent_of_the_mean_size": 18.4, "mean_absolute_difference_in_changes_between_members_as_percent_of_their_mean_size": null}, "CCSD(T) against ωB97M-V": {"on_each_member's_sign": {"agree": 4, "disagree": 0}, "on_each_pair's_order": {"agree": 2, "disagree": 0, "too_close_to_tell": 4}, "mean_difference": 7.93, "mean_absolute_difference_as_percent_of_the_mean_size": 28.4, "mean_absolute_difference_in_changes_between_members_as_percent_of_their_mean_size": null}, "ωB97M-V in C-PCM against ωB97M-V": {"on_each_member's_sign": {"agree": 4, "disagree": 0}, "on_each_pair's_order": {"agree": 2, "disagree": 0, "too_close_to_tell": 4}, "mean_difference": 2.52, "mean_absolute_difference_as_percent_of_the_mean_size": 9.0, "mean_absolute_difference_in_changes_between_members_as_percent_of_their_mean_size": null}}}]}